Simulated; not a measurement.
{"formula": "Ti2FePtSb2", "space_group": "I-42d", "property": "point defect", "of": {"defect": "N on Sb's site"}, "method": {"name": "HSE06 supercell at one k-point, with the atoms held where r²SCAN left them after a search in PBEsol, and corrected for its size", "program": "VASP 6.6.1, with our DFT code for the band gap and the permittivities, and pydefect 0.10.1 for the correction"}, "notes": ["Charges from +4 to −4 were calculated, in a supercell of 60 atoms whose images lie 11.3 Å apart. There, at one mean-value k-point, away from Γ, VASP relaxed 37 defect structures with PBEsol, and then, with r²SCAN, the best at each charge that the defect held. A relaxation stops, often at its first step in the second functional, once it is predicted to gain under 4 meV more in the first or 8 meV in the second, and that gain is counted. One that runs out of steps may have up to 50 meV left. The size correction (after Kumagai and Oba) uses a static permittivity of 32 to 34 by axis.", "An electron that might trap itself beside it wasn't sought."], "caution": "Some of these results are doubtful; see the notes after them.", "structure": {"cell": {"a": 6.056, "c": 11.966}, "sites": [["Ti", "8d", 0.2374, 0.25, 0.125], ["Fe", "4a", 0, 0, 0], ["Pt", "4b", 0, 0, 0.5], ["Sb", "8d", 0.769, 0.25, 0.125]], "relaxed_in": "r²SCAN", "starting_structure": "a calculated one from the Open Quantum Materials Database"}, "values": {}, "ground_state": {"method": "r²SCAN", "program": "our DFT code", "energy_above_hull_meV_per_atom": 0, "magnetic_order": "none"}, "notes_on_the_results": {"notes": ["VASP then ran HSE06 on nine of the defect's structures and on the perfect cell, with the atoms held. Those are the states that were stable in r²SCAN or might become so, and the hybrid hasn't tested any other charge. The valence-band top is the perfect cell's highest level, moved by r²SCAN's step from its k-point to the true top, and the gap of 1.6 eV is HSE06's by our DFT code. These values leave out spin–orbit coupling, which narrows the ground state's gap by 0.05 eV.", "Its levels in HSE06 aren't settled, since not every run finished soundly.", "Counting from the valence-band top, the study from r²SCAN's energies, in the same gap, has (+2/+1) at 0.39 eV; (+1/−3) at 0.72 eV; (−3/−4) at 0.99 eV. Not all of that study's levels are settled.", "These further numbers aren't settled. By HSE06's own states, at +4, +3, +2, +1, 0, −1, −2 and −3, (+3/+1) lies 0.39 eV above the valence-band top, and (+1/−3) lies 0.61 eV below the conduction-band bottom.", "The remaining notes are on the crystal's structure and ground state.", "Without spin–orbit coupling, a narrow gap in r²SCAN of a compound of Sb, Te, Hg or Tl can be too wide as well as too narrow."], "on_the_method": {"known_error": "This sort of defect wasn't checked systematically, but donors' levels deeper than 0.1 eV were 0.3 eV from measured ones on average, and anion vacancies' 0.5 eV."}}, "run_times": {"this_property": ["Our DFT code, r²SCAN single point (12 atoms, 75 k-points): 9 s on 4 vCPUs (AMD EPYC).", "Our DFT code, HSE06 single point with band energies (12 atoms, 75 k-points, bands at 4 k-points): 1.8 min on 16 vCPUs (AMD EPYC).", "Our DFT code, r²SCAN single point with band energies (12 atoms, 5×5×5 k-mesh, bands at 4 k-points): 9 s on 4 vCPUs (AMD EPYC).", "Our DFT code, r²SCAN DFPT Γ-point phonons, permittivity and Born charges with their ground state (12 atoms, 5×5×5 k-mesh, further k-points of its own for the field's response): 55 s on 16 vCPUs (AMD EPYC).", "pydefect, finite-size charge corrections, 52 runs: 2 to 3 s each on 4 vCPUs (AMD EPYC), summing to 1.9 min.", "Its runs, timed or not, include those on the perfect crystal, and the semilocal search for the defect's structures."]}}